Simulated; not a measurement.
{"formula": "Pb3ZrTi2O9", "space_group": "Cm", "property": "point defect", "of": {"defect": "Nb on Zr's site"}, "method": {"name": "DD-RSH-CAM supercell at one k-point, with the atoms held where r²SCAN left them after a search in PBEsol, and corrected for its size", "program": "VASP 6.6.1, with our DFT code for the band gap and the permittivities, and pydefect 0.10.1 for the correction", "known_error": "Seventeen donors' levels were 0.19 eV from measured ones on average, but the six deeper than 0.1 eV were 0.4 off and the worst 1.7."}, "notes": ["Charges from +1 to −1 were calculated, in a supercell of 90 atoms whose images lie 10.3 Å apart. There, at one mean-value k-point, away from Γ, VASP relaxed ten defect structures with PBEsol, and then, with r²SCAN, the best at each charge that the defect held. A relaxation stops, often at its first step in the second functional, once it is predicted to gain under 4 meV more in the first or 8 meV in the second, and that gain is counted. One that runs out of steps may have up to 50 meV left. The size correction (after Kumagai and Oba) uses a static permittivity of 22 to 172 by axis.", "Only the nearest neighbours are listed, so longer bonds may be left out.", "The remaining notes are on the crystal's structure and ground state.", "The gap in r²SCAN is typically 20 to 30% too narrow, by our tests."], "caution": "Some of these results are doubtful; see the notes after them.", "values": {"host_band_gap_eV": 4.0, "stable_charges": [1, 0], "transition_levels": [{"charges": "+1/0", "above_valence_band_eV": 3.29, "below_conduction_band_eV": 0.71}]}, "structure": {"cell": {"a": 10.277, "b": 5.603, "c": 7.035, "beta": 85.87}, "sites": [["Pb", "2a", 0, 0, 0], ["Pb", "2a", 0.3346, 0, 0.3257], ["Pb", "2a", 0.6577, 0, 0.6918], ["Zr", "2a", 0.976, 0, 0.4957], ["Ti", "2a", 0.3055, 0, 0.8242], ["Ti", "2a", 0.6511, 0, 0.1651], ["O", "2a", 0.1192, 0, 0.6615], ["O", "2a", 0.4409, 0, -0.0332], ["O", "2a", 0.7878, 0, 0.3039], ["O", "4b", 0.0345, 0.2623, 0.297], ["O", "4b", 0.1962, 0.2527, -0.0254], ["O", "4b", 0.358, 0.2449, 0.6414]], "relaxed_in": "r²SCAN", "starting_structure": "a calculated one from the Materials Project"}, "ground_state": {"method": "r²SCAN", "program": "our DFT code", "energy_above_hull_meV_per_atom": 20, "magnetic_order": "none"}, "notes_on_the_results": {"notes": ["VASP then ran DD-RSH-CAM on four of the defect's structures and on the perfect cell, with the atoms held. Those are the states that were stable in r²SCAN or might become so, with any other spin that lay lowest in PBEsol but that neither of the two could hold, and the hybrid hasn't tested any other charge. The valence-band top is the perfect cell's highest level, moved by r²SCAN's step from its k-point to the true top, and the gap of 4.0 eV is DD-RSH-CAM's by our DFT code. These values leave out spin–orbit coupling, which narrows the ground state's gap by 0.03 eV. DD-RSH-CAM's share of exact exchange falls from 100% at short range to 17% at long range, which is the inverse of the crystal's electronic permittivity, and is half way between at 0.3 Å. Where a band edge is made of d levels whose shell isn't full, DD-RSH-CAM's gap can be far too wide: by 1 to 3 eV in the monoxides from MnO to NiO (Liu et al., 2020, J. Phys.: Condens. Matter 32, 015502). In our tests it is 0.7 eV too wide in TiO₂, whose shell is empty, and in LiCoO₂, whose cobalt has no moment, it is 6.5 eV where HSE06 gives 4.2.", "As the Fermi level rises through the gap, the defect's charge goes from +1 to 0. (+1/0) lies 3.29 eV above the valence-band top and 0.71 eV below the conduction-band bottom. No negative state was found to be stable in the gap (though the crossing (0/−1) lies only 0.13 eV inside the conduction band).", "Counting from the valence-band top, the study from r²SCAN's energies, in HSE06's gap of 3.4 eV, has (+1/0) at 2.76 eV. That puts (+1/0) 0.62 eV below HSE06's conduction-band bottom.", "At a charge of +1, it has 5 O at 1.84 to 2.02 Å, where Zr had 5 O at 1.94 to 2.09 Å. At a charge of 0, with one unpaired electron and 64% of the atoms' spin on one Nb, it has 5 O at 1.84 to 2.05 Å, where Zr had 5 O at 1.94 to 2.09 Å.", "At a charge of 0, DD-RSH-CAM leaves a force of 1.0 eV/Å, net of any in the perfect cell, on an atom, so that state might gain up to some tenths of an eV by relaxing.", "Where Nb has a partly filled d or f shell, its levels are less sure, since its structures and spins come from semilocal functionals, and a hybrid too can misplace such a shell. At a charge of −1 the extra electrons spread widely from each of the search's usual starting structures that settled in PBEsol, whose conduction band lies too low. So four distorted starting structures were relaxed again at a k-point where that band lies 0.19 eV higher. None gave a settled structure with those electrons localised in the gap. A DX centre isn't ruled out."]}, "run_times": {"this_property": ["Our DFT code, r²SCAN DFPT permittivity and Born charges with their ground state (15 atoms, 48 k-points, further k-points of its own for the field's response): 21 s on 16 vCPUs (AMD EPYC).", "Our DFT code, RPA@r²SCAN dielectric matrix at one q-point with its ground state (15 atoms, 4 k-points, 843 empty bands, 150 eV screening cutoff): 27 s on 16 vCPUs (Intel Xeon).", "Our DFT code, DD-RSH-CAM single point (15 atoms, 48 k-points): 46 s on 16 vCPUs (AMD EPYC).", "Our DFT code, DD-RSH-CAM's screened stand-in single point with band energies (15 atoms, 48 k-points, bands at 4 k-points): 73 s on 16 vCPUs (AMD EPYC).", "Our DFT code, r²SCAN single point (15 atoms, 48 k-points): 14 s on 4 vCPUs (Intel Xeon).", "Our DFT code, HSE06 single point with band energies (15 atoms, 48 k-points, bands at 4 k-points): 63 s on 16 vCPUs (AMD EPYC).", "Our DFT code, r²SCAN single point with band energies (15 atoms, 90 k-points, bands at 4 k-points): 22 s on 4 vCPUs (Intel Xeon).", "Our DFT code, r²SCAN DFPT Γ-point phonons, permittivity and Born charges with their ground state (15 atoms, 48 k-points, further k-points of its own for the field's response): 40 s on 16 vCPUs (AMD EPYC).", "Our DFT code, r²SCAN DFPT Γ-point phonons with their ground state (15 atoms, 240 k-points): 98 s on 16 vCPUs (AMD EPYC).", "pydefect, finite-size charge corrections, 20 runs: 2 to 4 s each on 4 vCPUs (AMD EPYC), summing to 61 s.", "Its runs, timed or not, include those on the perfect crystal, and the semilocal search for the defect's structures."]}}